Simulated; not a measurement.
{"formula": "Cs2NpO2Br4", "space_group": "C2/m", "property": "magnetic ground state among collinear orders", "method": {"name": "r²SCAN+U (U = 1 eV on Np)", "program": "dft", "known_error": "Our tests don't give its error for the magnetic order of a compound of Np or Pu, and it can choose the wrong order, or give one to a crystal that really has none."}, "notes": ["The moments are spins alone, and a site's is that within a sphere whose radius is about 0.4 of its atom's shortest bond.", "The values with spin–orbit coupling rest on a further run, with no atom moved and the spins started along c. All the others leave it out. A small change in an actinide's spin doesn't show that the coupling matters little.", "The moments on neptunium are the spins alone, without the orbital moment, which opposes the spin and is usually as large or larger. The real moments on neptunium, and their order, may be quite different, or they may vanish.", "With spin–orbit coupling a gap in r²SCAN+U is usually too narrow, so it needn't be nearer the real one than the gap without."], "caution": "Some of these results are doubtful; see the notes after them.", "structure": {"cell": {"a": 12.431, "b": 8.078, "c": 6.14, "beta": 101.51}, "sites": [["Cs", "4i", 0.3329, 0, 0.6772], ["Np", "2a", 0, 0, 0], ["O", "4i", 0.1125, 0, 0.2235], ["Br", "8j", 0.1014, 0.253, 0.7952]], "relaxed_in": "r²SCAN+U (U = 1 eV on Np)", "starting_structure": "a calculated one, made by putting other elements into a structure from the Materials Project or the Crystallography Open Database and relaxing it with the learned potential PET-OMat"}, "values": {"magnetic_order": "ferromagnetic", "kind_of_order_is_decided_in_this_method": false, "net_moment_μB_per_formula_unit": 1.0, "magnetisation_T": 0.039, "site_moments_μB": {"Np": 0.84, "O": -0.04}, "with_spin_orbit": {"sizes_of_spin_moments_μB": {"Np": 0.76}, "net_spin_moment_μB_per_formula_unit": 0.93}, "without_it_on_the_same_k_points": {"sizes_of_spin_moments_μB": {"Np": 0.84}, "net_spin_moment_μB_per_formula_unit": 1.0}, "list_of_orders": [{"order": "spins opposed in none of the Np–Np pairs at 6.14 Å and half at 7.41 Å", "energy_meV_per_magnetic_atom": -0.3}, {"order": "spins opposed in all of the Np–Np pairs at 6.14 Å and half at 7.41 Å", "energy_meV_per_magnetic_atom": -0.3}, {"order": "spins opposed in none of the Np–Np pairs at 6.14 Å and all at 7.41 Å", "energy_meV_per_magnetic_atom": -0.1}, {"order": "spins opposed in all of the Np–Np pairs at 6.14 Å and all at 7.41 Å", "energy_meV_per_magnetic_atom": 0.0}, {"order": "parallel spins", "energy_meV_per_magnetic_atom": 0}]}, "ground_state": {"method": "r²SCAN+U", "program": "dft", "energy_above_hull_meV_per_atom": 28}, "notes_on_the_results": {"notes": ["By their coarse meshes of k-points, the list's energies can be several meV off.", "The lowest orders that were compared lie within 1 meV per magnetic atom of each other, so in this method the crystal would order only below about 10 K, if at all, unless other pairs of spins couple more strongly.", "One compound that might be among its lowest competing phases, Cs₇Np₃O₆Br₁₂ (structure by analogy, space group I-43d, with 56 atoms in its primitive cell), went uncalculated, so the energy above the hull may be too low.", "Another structure of this formula, one built by analogy with a form of Cs₂UO₂Br₄, in space group P2_1/c, lies 10 meV per atom below the crystal.", "The magnetic order is undecided, since the lowest states are too close to rank with confidence. One of them has opposed spins and no net moment, and the values are for another.", "No state is clearly lower than this one, of those found from seven collinear starts. The list's distances and energies, per Np, are from rougher runs with fewer k-points, on the structure relaxed from parallel spins. With the full k-points, and relaxed only where that promised a gain, the best other state lies 0.3 meV per Np lower. That is so slight that parallel spins are shown by convention. The gap depends on the order: in r²SCAN+U and on the same k-points, another state, with opposed spins and no net moment, has a gap that is 0.07 eV wider. The list leaves out further states, from 0.0 up.", "The electrons with a U may settle in several states, and this is the lowest that a search found in this cell."]}}